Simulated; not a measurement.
{"material": "amorphous SiO₂/largely crystalline HfO₂ with an oxide layer of Ta, at 3.6×10¹⁴ cations/cm²", "family": "thinner and thicker dipole layers between amorphous silica and largely crystalline hafnia", "design": {"dopant": "Ta", "codopant": null, "share": 50, "cations": 4}, "added_cations_1e14_per_cm2": {"Ta": 3.63}, "method": "Learned potentials made this structure. NEP89 quenched the two films, and PET-MAD relaxed them, and then, with every mass set to 25 u, melted the middle of the stack at 5000 K, held it at 3200 K for 4.5 ps, cooled it to 1400 K in 9 ps and then to 100 K, and relaxed it. r²SCAN at 500 eV (PAW, Γ point, dipole correction) then relaxed it for up to 12 steps, towards 0.12 eV/Å. Atoms tagged 0 stayed where the potentials put them, and those tagged 2 moved as one body. The undoped stacks' and crystalline oxides' values were calculated beforehand in the DFT code, with the same PAW files. A threshold shift is the vacuum step of a blank, which is the same stack with a layer of HfO₂, less this stack's. The blank's layer has as many cations as this one. What HSE06 adds to the blank is taken from a blank with eight. No cell was tested for whether bonds still join the silica to the hafnia.", "check_against_measurements": "At this dose the method failed its check. With La, Al and Y, mean shifts from the blank were 0.165 V off, where predicting no shift gives 0.166, though the three came out in the measured order. From the stack with no layer, which wasn't the check's zero, they were 0.05 V off. The measured values were interpolated or scaled from other doses, and the other elements and quantities are unchecked at this one. Measured with Ta alone, in other stacks: about +0.1 V from a cap of unknown dose (Sato et al., VLSI Symposium 2008).", "limits": "There is no silicon channel, gate metal or fixed charge, and the layer was put at the interface by hand. The potentials have no explicit long-range electrostatics. PET-MAD's energies favour large dipoles more than r²SCAN's do, so it probably exaggerates differences between layers. The slab's free faces can set its gap. The melt's height is fixed by an assumed volume for each oxide, which the added thickness mostly repeats.", "note": "This is one small glass. Its step scatters from glass to glass by 0.6 to 1.2 V, depending on the layer, so only the mean of many is a prediction. A state's shares are as the DFT code divides it among the atoms, and another division would give other shares.", "zero_of_the_shifts": "The blank only adds HfO₂ to HfO₂, which should shift nothing, yet its vacuum step lies 0.21 ± 0.05 V from that of the stack with no layer, for an unknown cause. So the zero of these shifts is unsure by about that much, and those from the blank were mostly more negative than the measured ones.", "threshold_shift_of_all_cells_V": {"mean": -0.264, "standard_error": 0.068, "cells": 128, "mean_from_the_stack_with_no_layer": -0.051}, "r2SCAN": {"vacuum_step_hafnia_less_silica_eV": -1.176, "slab_gap_eV": 4.171, "highest_filled_state_shares": {"O": 0.94, "Si": 0.0, "Hf": 0.05, "Ta": 0.01}, "lowest_empty_state_shares": {"O": 0.36, "Si": 0.0, "Hf": 0.31, "Ta": 0.33}, "threshold_shift_V": -0.226, "largest_force_left_eV_per_angstrom": 0.604, "dopants": {"Ta": {"effective_coordination_number": 4.99, "oxygen_bond_angstrom": 1.94, "share_of_its_oxygens_on_Si": 0.16, "share_of_its_oxygens_on_Hf": 0.74}}, "Si_O_Si_bridges": 46, "oxygens_on_one_Si": 4, "O_O_bonds": 0}, "structure_from_the_learned_potentials": {"cell_angstrom": [10.5, 10.5, 28.0], "elements": "O O O Si O Si Si Si Si O O O Si O O Si O O Si O Si O O Si O Si O Si O Si O O O O O Si O O Si O Si O O O O O O Si O O O O O O O Si O Si Si Si Si O Si O O O O O Si O O O O Hf O Hf Hf O O O O O O O O O Hf Hf O O O Hf O Hf O O O O Hf O Hf O O O Hf O Hf Hf O O O O Hf Hf Hf O Hf Hf O Hf O O O Hf Hf Hf O O O Hf O Hf O O O O O O O O Hf O O O O O O O O Ta Ta O Ta Ta O O O O", "tags": "10100111100101111100001100001000111111010101001000010001111010110101010022122122122221112121112222212211211121221221111211112212122111212111122211111111111111", "positions_angstrom": [[3.238, 5.317, 9.897], [8.64, 5.703, 7.513], [2.349, 9.844, 9.147], [5.654, 4.928, 6.703], [6.681, 10.021, 8.812], [6.174, 1.028, 9.093], [0.326, 3.511, 11.776], [3.719, 6.695, 10.598], [1.769, 4.903, 9.269], [6.353, 4.644, 8.149], [8.553, 8.902, 7.394], [1.405, 2.34, 12.256], [1.719, 0.686, 8.494], [8.358, 0.533, 12.167], [8.643, 6.312, 12.36], [9.458, 10.181, 11.331], [4.965, 0.838, 10.154], [0.528, 10.496, 11.482], [2.967, 1.622, 5.925], [2.766, 3.223, 5.614], [8.082, 9.222, 8.892], [2.188, 3.916, 7.982], [7.918, 7.859, 9.879], [1.709, 1.053, 11.308], [8.873, 7.211, 5.366], [7.969, 4.474, 8.36], [9.904, 9.843, 5.354], [2.728, 4.519, 6.567], [9.628, 2.676, 11.063], [0.227, 0.651, 5.895], [0.451, 7.987, 6.735], [4.494, 1.259, 5.431], [7.358, 2.913, 12.262], [9.128, 10.164, 9.725], [8.145, 4.396, 9.959], [2.967, 8.385, 9.269], [1.582, 1.631, 9.789], [6.845, 8.015, 12.367], [8.563, 2.838, 5.972], [3.13, 0.65, 11.883], [8.208, 5.837, 5.942], [7.3, 1.95, 9.806], [2.876, 1.287, 7.519], [5.746, 0.924, 12.708], [8.455, 3.114, 7.586], [5.592, 3.574, 5.838], [9.916, 7.76, 14.582], [9.53, 8.482, 6.181], [0.432, 0.506, 7.51], [6.58, 5.996, 5.895], [1.726, 0.815, 5.232], [2.334, 7.625, 10.596], [4.114, 5.325, 6.829], [0.811, 6.047, 8.521], [7.326, 1.817, 5.556], [8.179, 7.626, 11.502], [4.659, 9.216, 11.888], [4.684, 0.302, 11.666], [5.251, 7.923, 12.622], [1.43, 6.865, 7.269], [7.267, 1.433, 13.008], [1.761, 5.754, 6.118], [8.06, 2.986, 10.798], [0.944, 4.414, 10.584], [8.563, 4.352, 5.286], [4.581, 6.576, 11.943], [5.712, 1.647, 7.67], [4.483, 7.801, 9.599], [5.797, 2.002, 6.099], [9.34, 8.678, 11.877], [2.737, 7.598, 7.9], [9.898, 2.016, 5.591], [8.216, 3.157, 20.954], [9.69, 10.156, 22.339], [8.965, 6.776, 17.471], [9.691, 3.156, 22.339], [1.852, 8.406, 21.236], [4.331, 8.479, 18.945], [0.485, 4.904, 22.706], [2.965, 6.656, 20.951], [4.206, 3.09, 17.095], [5.686, 6.658, 20.757], [8.544, 1.407, 22.767], [3.293, 4.906, 22.765], [8.214, 6.659, 20.955], [4.259, 4.997, 18.757], [5.593, 3.07, 18.627], [0.472, 9.326, 15.192], [0.485, 8.407, 22.709], [7.19, 3.019, 17.107], [5.685, 10.156, 20.758], [5.424, 10.255, 18.626], [1.649, 3.312, 17.244], [0.219, 6.638, 18.634], [0.439, 3.155, 20.751], [5.734, 1.406, 22.714], [2.968, 3.156, 20.95], [8.545, 8.408, 22.768], [4.439, 3.155, 22.341], [4.28, 1.432, 18.91], [7.103, 1.407, 21.243], [3.292, 1.407, 22.764], [1.607, 6.562, 17.221], [9.557, 1.5, 18.29], [7.104, 4.907, 21.241], [7.584, 1.382, 14.583], [5.364, 6.695, 18.671], [0.154, 10.292, 18.612], [0.436, 10.155, 20.752], [6.879, 8.275, 18.842], [0.437, 6.657, 20.752], [8.546, 4.909, 22.766], [2.804, 8.546, 17.339], [7.101, 8.408, 21.244], [1.854, 4.904, 21.236], [0.287, 0.454, 14.051], [2.918, 4.896, 17.269], [2.922, 1.515, 17.302], [9.595, 4.663, 18.498], [4.436, 10.156, 22.342], [1.534, 8.442, 19.028], [6.75, 1.415, 19.17], [6.852, 4.886, 19.098], [8.023, 4.904, 17.271], [1.853, 1.407, 21.235], [9.69, 6.657, 22.338], [9.512, 8.652, 18.773], [5.734, 4.906, 22.711], [1.529, 4.941, 19.171], [4.437, 6.655, 22.341], [5.689, 3.155, 20.757], [8.198, 1.359, 16.505], [8.85, 5.147, 15.387], [2.185, 8.521, 15.409], [3.292, 8.406, 22.763], [6.316, 5.982, 16.911], [0.485, 1.407, 22.706], [3.996, 10.248, 17.076], [9.396, 9.906, 16.556], [7.557, 7.875, 15.598], [0.327, 3.124, 18.694], [2.964, 10.156, 20.951], [8.213, 10.157, 20.955], [5.733, 8.406, 22.716], [4.19, 7.079, 16.941], [1.604, 1.389, 19.071], [0.051, 3.888, 13.33], [1.383, 10.275, 17.033], [2.255, 1.967, 15.241], [5.154, 6.346, 15.312], [8.435, 6.568, 14.319], [6.966, 10.25, 17.167], [8.117, 8.56, 17.308], [0.651, 2.24, 14.438], [6.571, 5.801, 14.227], [9.887, 2.363, 15.791], [3.79, 5.12, 15.351], [4.844, 7.864, 14.181]]}, "structure_after_r2SCAN": {"cell_angstrom": [10.5, 10.5, 28.0], "elements": "O O O Si O Si Si Si Si O O O Si O O Si O O Si O Si O O Si O Si O Si O Si O O O O O Si O O Si O Si O O O O O O Si O O O O O O O Si O Si Si Si Si O Si O O O O O Si O O O O Hf O Hf Hf O O O O O O O O O Hf Hf O O O Hf O Hf O O O O Hf O Hf O O O Hf O Hf Hf O O O O Hf Hf Hf O Hf Hf O Hf O O O Hf Hf Hf O O O Hf O Hf O O O O O O O O Hf O O O O O O O O Ta Ta O Ta Ta O O O O", "tags": "10100111100101111100001100001000111111010101001000010001111010110101010022122122122221112121112222212211211121221221111211112212122111212111122211111111111111", "positions_angstrom": [[3.248, 5.307, 9.878], [8.64, 5.703, 7.513], [2.37, 9.845, 9.124], [5.654, 4.928, 6.703], [6.681, 10.021, 8.812], [6.184, 1.04, 9.084], [0.361, 3.481, 11.739], [3.803, 6.691, 10.497], [1.772, 4.905, 9.26], [6.353, 4.644, 8.149], [8.553, 8.902, 7.394], [1.513, 2.424, 12.206], [1.719, 0.686, 8.494], [8.229, 0.454, 12.104], [8.722, 6.236, 12.078], [9.43, 10.222, 11.301], [4.941, 0.948, 10.11], [0.481, 10.564, 11.61], [2.967, 1.622, 5.925], [2.766, 3.223, 5.614], [8.082, 9.222, 8.892], [2.188, 3.916, 7.982], [7.893, 7.85, 9.803], [1.706, 1.076, 11.348], [8.873, 7.211, 5.366], [7.969, 4.474, 8.36], [9.904, 9.843, 5.354], [2.728, 4.519, 6.567], [9.656, 2.627, 11.052], [0.227, 0.651, 5.895], [0.451, 7.987, 6.735], [4.494, 1.259, 5.431], [7.39, 2.907, 12.237], [9.147, 10.175, 9.691], [8.172, 4.379, 9.951], [3.008, 8.401, 9.242], [1.544, 1.592, 9.803], [7.008, 7.965, 12.419], [8.563, 2.838, 5.972], [3.101, 0.49, 11.84], [8.208, 5.837, 5.942], [7.337, 1.935, 9.782], [2.876, 1.287, 7.519], [5.659, 1.025, 12.685], [8.455, 3.114, 7.586], [5.592, 3.574, 5.838], [9.653, 7.837, 14.361], [9.53, 8.482, 6.181], [0.432, 0.506, 7.51], [6.58, 5.996, 5.895], [1.726, 0.815, 5.232], [2.441, 7.644, 10.595], [4.114, 5.325, 6.829], [0.811, 6.047, 8.521], [7.326, 1.817, 5.556], [8.259, 7.619, 11.373], [4.946, 9.264, 11.639], [4.686, 0.35, 11.599], [5.366, 7.968, 12.464], [1.43, 6.865, 7.269], [7.214, 1.436, 12.985], [1.761, 5.754, 6.118], [8.089, 2.967, 10.78], [0.923, 4.431, 10.558], [8.563, 4.352, 5.286], [4.771, 6.593, 11.766], [5.712, 1.647, 7.67], [4.532, 7.789, 9.474], [5.797, 2.002, 6.099], [9.41, 8.673, 11.754], [2.737, 7.598, 7.9], [9.898, 2.016, 5.591], [8.062, 3.13, 20.362], [9.535, 10.129, 21.746], [8.707, 6.705, 16.97], [9.537, 3.129, 21.746], [1.698, 8.379, 20.643], [4.136, 8.418, 18.324], [0.331, 4.877, 22.114], [2.811, 6.629, 20.359], [3.844, 3.129, 16.626], [5.532, 6.631, 20.165], [8.39, 1.38, 22.175], [3.139, 4.879, 22.173], [8.06, 6.632, 20.363], [4.06, 4.95, 18.281], [5.294, 3.118, 18.075], [0.226, 9.484, 14.734], [0.33, 8.38, 22.117], [6.773, 3.108, 16.6], [5.531, 10.129, 20.165], [5.185, 10.179, 18.072], [1.276, 3.44, 16.35], [-0.043, 6.589, 18.086], [0.285, 3.128, 20.158], [5.579, 1.379, 22.122], [2.813, 3.129, 20.358], [8.391, 8.381, 22.175], [4.285, 3.128, 21.749], [4.148, 1.393, 18.366], [6.948, 1.38, 20.65], [3.138, 1.38, 22.172], [1.283, 6.584, 16.633], [9.299, 1.354, 18.154], [6.95, 4.88, 20.649], [7.501, 1.376, 14.543], [5.165, 6.632, 18.129], [-0.06, 10.172, 18.119], [0.282, 10.128, 20.16], [6.698, 8.215, 18.361], [0.283, 6.63, 20.16], [8.392, 4.882, 22.174], [2.566, 8.478, 16.726], [6.946, 8.381, 20.652], [1.7, 4.878, 20.643], [-0.22, 0.893, 14.058], [2.692, 4.96, 16.745], [2.743, 1.437, 16.755], [9.372, 4.664, 18.115], [4.282, 10.129, 21.75], [1.387, 8.437, 18.469], [6.658, 1.386, 18.438], [6.65, 4.901, 18.565], [7.842, 4.83, 16.802], [1.699, 1.38, 20.642], [9.536, 6.63, 21.746], [9.356, 8.492, 18.319], [5.58, 4.879, 22.119], [1.386, 4.833, 18.509], [4.283, 6.628, 21.749], [5.534, 3.128, 20.164], [7.821, 1.336, 16.578], [8.683, 5.11, 14.951], [1.927, 8.615, 14.81], [3.138, 8.379, 22.171], [6.077, 5.884, 16.395], [0.33, 1.38, 22.114], [3.76, 10.2, 16.533], [9.159, 9.934, 16.26], [7.258, 7.843, 15.185], [0.064, 3.056, 17.978], [2.81, 10.13, 20.359], [8.059, 10.13, 20.362], [5.578, 8.379, 22.124], [3.825, 6.827, 16.462], [1.433, 1.459, 18.408], [0.012, 3.917, 13.277], [1.137, 10.209, 16.516], [2.122, 1.727, 14.845], [4.956, 6.195, 14.812], [8.253, 6.573, 13.971], [6.661, 10.089, 16.654], [7.916, 8.502, 16.833], [0.434, 2.524, 14.638], [6.41, 5.712, 13.766], [9.55, 2.594, 16.048], [3.553, 5.021, 14.749], [4.738, 7.907, 13.953]]}, "run_times": ["melt and quench of 2 cells with the learned potential PET-MAD, 64 runs (158 atoms): 1,997 to 5,531 s each on 4 vCPUs (AMD EPYC, Intel Xeon).", "r²SCAN relaxation, 128 runs (158 atoms): 118 to 1,079 s each on 16 vCPUs (AMD EPYC, Intel Xeon).", "HSE06 single point, 4 runs (158 atoms): 459 to 984 s each on 16 vCPUs (AMD EPYC, Intel Xeon)."]}